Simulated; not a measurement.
{"formula": "RbPH2", "space_group": "C2/c", "property": "effective masses", "method": {"name": "r²SCAN without spin–orbit coupling or phonons, as the bare bands' conductivity masses, averaged over each edge's carriers at 300 K", "program": "The DFT code and BoltzTraP2 26.3.1", "known_error": "In our tests against HSE06 with spin–orbit coupling, r²SCAN's mean masses were 8% off for the electrons of 12 semiconductors and 13% off for the holes of nine, which were mostly too light."}, "notes": ["A carrier's mass is the harmonic mean over directions.", "The distance to the next band is the least at one k-point, among the states within 0.1 eV of the edge.", "Coordinates of k are in the reciprocal axes of the conventional cell.", "The remaining notes are on the crystal's structure and ground state.", "The gap in r²SCAN is typically 20 to 30% too narrow, by our tests."], "caution": "Some of these results are doubtful; see the notes after them.", "values": {"electron_mass_mₑ": 0.55, "electron_masses_by_direction_mₑ": {"along b": 0.46, "normal to the bc plane": 0.49, "along c": 0.81}, "electron_density_of_states_mass_mₑ": 0.86, "effective_density_of_conduction_states_at_300_K_per_cm3": 2e+19, "conduction_bottom_at": "near k = (0.05, 0, 0.12)", "distance_to_the_next_conduction_band_eV": 0.02, "hole_mass_mₑ": 0.88, "hole_masses_by_direction_mₑ": {"along [10−1]": 0.41, "along b": 1.9, "along [101]": 2.2}, "hole_density_of_states_mass_mₑ": 1.1, "effective_density_of_valence_states_at_300_K_per_cm3": 2.9e+19, "valence_top_at": "Γ", "distance_to_the_next_valence_band_eV": 0.17}, "structure": {"cell": {"a": 7.188, "b": 7.291, "c": 7.154, "beta": 105.21}, "sites": [["Rb", "4e", 0, 0.2282, 0.25], ["P", "4e", 0, 0.7493, 0.25], ["H", "8f", 0.117, 0.3854, 0.8712]], "relaxed_in": "r²SCAN", "starting_structure": "a calculated one from the Alexandria database"}, "ground_state": {"method": "r²SCAN", "program": "dft", "energy_above_hull_meV_per_atom": 0, "magnetic_order": "none"}, "notes_on_the_results": {"notes": ["HSE06 puts the conduction bottom at Γ, so the electrons' masses may differ from these."]}, "run_times": {"this_property": ["r²SCAN single point with band energies, 2 runs (8 atoms, 50 k-points): 4 s (bands at 1 k-point) and 13 s (bands at 88 k-points) on 4 vCPUs (Intel Xeon).", "r²SCAN single point with band energies, 4 runs (8 atoms, 50 k-points): from 5 s (bands at 248 k-points) to 14 s (bands at 320 k-points) on 16 vCPUs (Intel Xeon), summing to 37 s.", "BoltzTraP2, band interpolation and Boltzmann transport (8 atoms, 4 bands, 583 irreducible k-points): 6 s on 4 vCPUs (AMD EPYC).", "Together these used 11 vCPU-minutes."]}}